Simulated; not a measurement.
{"film": "amorphous In–Zn oxide (In:Zn = 2:1)", "defect": "an oxygen vacancy", "method": "Plane-wave PAW DFT in VASP 6.6.1, with the potentials In_d, Ga_d_GW, Zn, O and H, at 450 eV, in a periodic amorphous cell of about 72 metal atoms, made self-consistent at the one k-point (¼, ¼, ¼). Each run begins with a rough one in PBEsol, which in a charged cell gives a BRMIX warning, as it starts from neutral atoms. Every run is a single point at a structure that r²SCAN relaxed in our DFT code, in a cell that a learned potential had quenched. A defect's structure is a minimum from a search about one site. It needn't be the lowest there, nor its charge the stable one. The cell has one defect for about 100 O, and a uniform background cancels any charge. Its O are matched to the perfect film's by the least movement, which also names any vacant site, and a distance from the defect is from the nearest of that site and its H. The O K edge is the absorption of X-rays by one O's 1s electron, in the dipole approximation, as the mean of three polarisations. The cell is made self-consistent, without spin, with a whole 1s electron or half of one taken from that O and from the cell, in the meta-GGA r²SCAN or LAK. With that density held, the empty levels are found at four special k-points. A line's energy is its level, plus the cost in total energy of the whole hole in the same functional, plus one constant for each method, which puts crystalline ZnO's highest peak at 537.6 eV, the median of seven published spectra, which span 1.1 eV. Lines are Gaussians, 1 eV wide at half height, and there are no vibrations or excitations of a second electron. Everything is for 528 to 548 eV. The edge is where the cross-section first reaches 0.25 Mb, the mean energy is weighted by it, and a peak is a maximum that stands out by 3% of the highest. An initial-state shift is the depth of r²SCAN's 1s level with no hole, less the mean in the perfect cell. For that, the levels of the half of the atoms that lie furthest from the defect are aligned with the perfect cell's. The O is the hydroxyl's, or at a vacancy the one within 4 Å whose level the vacancy changes most, up or down. It's compared with the O at the same site of the perfect film. A film's spectrum would be the mean over all its O. The initial-state shifts aren't corrected for the charged defect's periodic images or background. In, Ga and Zn count as bonded to O within 2.65, 2.35 and 2.5 Å, and to H within 2.45, 2.2 and 2.25, and H to O within 1.3.", "film's_making": "The film is modelled by 8 cubic, periodic and stoichiometric cells of 168 atoms, with no surface and no hydrogen of their own. A learned potential cooled each from a melt, at 30 K/ps from 1,900 to 700 K, at no pressure. Most compositions were cooled more slowly, but those like this one then tend to crystallise. r²SCAN relaxed the cells to zero pressure, though a cube keeps a shear stress of about 1 GPa, and aged them: it put a vacancy (neutral, and +2) or a proton at each O, or a hydride beside each metal atom, relaxed, undid that and relaxed again, and kept any form that was over 0.04 eV lower with no O–O or metal–metal bond. A wider search can still find lower ones. A sputtered or ALD film isn't made so, and its structure may differ.", "known_errors": "At three sites in r²SCAN with a whole hole, a 3×3×3 mesh in place of the four k-points changed the cross-section by 1% on average, and moved the edge and peaks by at most 0.1 eV, though a faint peak can come or go. No larger cell was tried, and no second code has repeated a spectrum.", "lab_check": "Six measured peaks of crystalline β-Ga₂O₃, In₂O₃ and Mg(OH)₂ were compared with our nearest ones. On the scale that we had fixed beforehand, from the highest peaks of ZnO and MgO, r²SCAN's with a whole hole were 1.0 eV off on average, or 30% of the peaks' spacing, which misses our bar of 15%. That matched different peaks of MgO, so after seeing the spectra we set the scale here on ZnO alone. On it the miss is 0.5 eV (15%) with a whole hole in either functional, which is no fresh test. Half a hole does as well on the oxides, but gives no separate first peak in the hydroxide. The heights weren't checked, and we found no measured spectrum of a film like these or of a defect.", "series": "O K edges: oxygen vacancies in amorphous In–Zn oxide (In:Zn = 2:1)", "cell": {"name": "cell 3, site 156", "atoms_with_no_defect": "In48 Zn24 O96", "side_Å": 13.03, "film's_density_g/cm³": 6.48}, "charge": "+2", "metals_about_the_vacant_site_in_the_perfect_film": "In4", "atoms_within_4_Å_of_the_defect_or_described_below,_by_their_numbers_in_this_cell,_xyz_in_Å": "the vacant site: 0.00 0.00 0.00; O 157: -1.18 -0.86 -1.21; In 44: -1.59 1.10 1.38; In 31: -1.08 -2.21 0.31; In 3: 1.92 0.96 1.32; O 144: 0.21 2.04 1.58; O 99: -1.51 -0.84 2.04; In 8: -1.06 0.99 -2.26; O 158: -2.02 1.81 -0.52; O 95: 2.55 1.18 -0.58; O 130: 0.59 -3.26 0.91; O 72: 2.58 -0.76 2.14; O 136: 0.65 2.10 -2.67; Zn 48: 2.34 -2.34 1.08; O 73: 2.82 -1.94 -0.71; In 9: 1.96 3.04 -1.35; In 20: -1.55 -2.27 -2.85", "about_this_form": ["The perfect film here is a lower form of the cell, to which the search for this defect led."], "O": "atom 144", "is": "the most changed O within 4 Å", "neighbours_(and_how_many_O_each_metal_has)": "In at 2.03 Å (4 O), In at 2.05 Å (4 O), In at 2.17 Å (6 O)", "from_the_defect_Å": 2.59, "in_the_perfect_film": "In at 2.04 Å (5 O), In at 2.09 Å (6 O), In at 2.12 Å (5 O)", "moved_from_there_Å": 0.33, "initial-state_shift_in_r²SCAN_eV": 0.21, "of_which_the_change_from_the_perfect_film_eV": 0.45, "absorption_in_the_perfect_film": {"cross-section_in_Mb_at_every_0.5_eV_from_528_eV": {"r²SCAN, whole hole": "0.00 0.00 0.00 0.00 0.02 0.07 0.18 0.33 0.51 0.68 0.79 0.98 1.02 0.87 0.71 0.60 0.60 0.61 0.54 0.47 0.43 0.49 0.58 0.58 0.51 0.52 0.57 0.61 0.61 0.54 0.42 0.35 0.31 0.29 0.30 0.32 0.34 0.37 0.38 0.37 0.36", "r²SCAN, half a hole": "0.00 0.00 0.00 0.02 0.05 0.12 0.22 0.37 0.53 0.65 0.80 1.01 1.13 1.07 0.89 0.78 0.75 0.72 0.62 0.53 0.53 0.63 0.68 0.64 0.61 0.65 0.74 0.79 0.75 0.62 0.50 0.42 0.37 0.35 0.36 0.38 0.40 0.41 0.41 0.40 0.40", "LAK, whole hole": "0.00 0.00 0.00 0.00 0.02 0.07 0.19 0.33 0.51 0.66 0.76 0.94 1.00 0.88 0.71 0.60 0.59 0.59 0.52 0.45 0.41 0.47 0.57 0.56 0.50 0.49 0.55 0.59 0.59 0.53 0.42 0.34 0.30 0.29 0.29 0.31 0.34 0.37 0.38 0.37 0.35"}, "peaks_in_eV_(and_Mb)": {"r²SCAN, whole hole": "533.8 (1.04), 539.2 (0.59), 541.7 (0.62)", "r²SCAN, half a hole": "534.1 (1.13), 538.9 (0.68), 541.5 (0.79)", "LAK, whole hole": "533.8 (1.01), 539.2 (0.58), 541.7 (0.60)"}, "edge_eV": {"r²SCAN, whole hole": 531.24, "r²SCAN, half a hole": 531.11, "LAK, whole hole": 531.22}, "mean_energy_eV": {"r²SCAN, whole hole": 538.37, "r²SCAN, half a hole": 538.45, "LAK, whole hole": 538.37}}, "absorption_with_the_defect": {"cross-section_in_Mb_at_every_0.5_eV_from_528_eV": {"r²SCAN, whole hole": "0.00 0.00 0.00 0.00 0.03 0.12 0.26 0.42 0.61 0.72 0.70 0.72 0.72 0.72 0.83 0.90 0.80 0.66 0.58 0.52 0.48 0.44 0.47 0.53 0.54 0.52 0.51 0.49 0.49 0.49 0.43 0.33 0.29 0.29 0.30 0.33 0.39 0.40 0.38 0.33 0.31", "r²SCAN, half a hole": "0.00 0.00 0.00 0.01 0.05 0.16 0.32 0.50 0.67 0.70 0.70 0.75 0.76 0.85 1.00 1.05 0.95 0.82 0.72 0.65 0.59 0.57 0.62 0.64 0.65 0.65 0.63 0.64 0.64 0.58 0.46 0.39 0.36 0.34 0.37 0.43 0.45 0.44 0.39 0.36 0.34", "LAK, whole hole": "0.00 0.00 0.00 0.01 0.05 0.16 0.29 0.42 0.59 0.69 0.66 0.68 0.70 0.75 0.86 0.89 0.78 0.63 0.54 0.50 0.47 0.43 0.46 0.52 0.51 0.49 0.49 0.48 0.48 0.48 0.43 0.34 0.29 0.28 0.30 0.34 0.39 0.39 0.36 0.32 0.30"}, "peaks_in_eV_(and_Mb)": {"r²SCAN, whole hole": "535.4 (0.90), 539.7 (0.54), 546.3 (0.40)", "r²SCAN, half a hole": "535.4 (1.05), 540.1 (0.66), 546.1 (0.45)", "LAK, whole hole": "532.5 (0.69), 535.3 (0.90), 539.6 (0.53), 546.3 (0.40)"}, "edge_eV": {"r²SCAN, whole hole": 530.96, "r²SCAN, half a hole": 530.8, "LAK, whole hole": 530.86}, "mean_energy_eV": {"r²SCAN, whole hole": 538.26, "r²SCAN, half a hole": 538.33, "LAK, whole hole": 538.22}}, "change_from_the_perfect_film_eV": {"edge": {"r²SCAN, whole hole": -0.29, "r²SCAN, half a hole": -0.31, "LAK, whole hole": -0.36}, "mean energy": {"r²SCAN, whole hole": -0.11, "r²SCAN, half a hole": -0.12, "LAK, whole hole": -0.15}}, "run_times": ["r²SCAN ground state, with core levels and field gradients, in VASP, 2 runs (167 to 168 atoms): 682 to 726 s each on 16 vCPUs (Intel Xeon).", "r²SCAN single point with a core hole, and its absorption at that density, in VASP, 2 runs (167 to 168 atoms): 1,815 to 2,784 s each on 16 vCPUs (Intel Xeon).", "r²SCAN single point with half a core hole, and its absorption at that density, in VASP, 2 runs (167 to 168 atoms): 2,171 to 2,410 s each on 16 vCPUs (AMD EPYC).", "LAK single point with a core hole, and its absorption at that density, in VASP, 2 runs (167 to 168 atoms): 2,051 to 2,569 s each on 16 vCPUs (Intel Xeon).", "LAK ground state, with core levels and field gradients, in VASP, 2 runs (167 to 168 atoms): 603 to 869 s each on 16 vCPUs (AMD EPYC, Intel Xeon)."]}